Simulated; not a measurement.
{"formula": "La2CuAu3Zn4", "space_group": "P-4m2", "property": "Mössbauer parameters", "of": {"nucleus": "197Au"}, "method": {"name": "r²SCAN", "program": "dft", "known_error": "Those of linear gold(I) were 11 to 38% too small, and those of square-planar gold(III) up to 1.9 mm/s off, most of all where the measured one is near zero."}, "notes": ["Spin–orbit coupling is left out, which can move the gradients at and beside Au. In our tests it moved some heavy elements' by next to nothing, and Bi's in Bi₂Se₃ by over half.", "The line was fitted to shifts from −1.47 to +2.45 mm/s, so one outside that range may be further off."], "caution": "Some of these results are doubtful; see the notes after them.", "structure": {"cell": {"a": 4.398, "c": 10.41}, "sites": [["La", "2g", 0, 0.5, 0.2435], ["Cu", "1a", 0, 0, 0], ["Au", "1b", 0.5, 0.5, 0], ["Au", "2g", 0, 0.5, 0.6358], ["Zn", "1c", 0.5, 0.5, 0.5], ["Zn", "1d", 0, 0, 0.5], ["Zn", "2g", 0, 0.5, 0.8809]], "relaxed_in": "r²SCAN", "starting_structure": "a calculated one from the Alexandria database"}, "values": {"sites": {"Au1": {"isomer_shift_mm_per_s": null, "quadrupole_splitting_mm_per_s": 1.06, "Vzz_1e21_V_per_m2": 10.0, "asymmetry": 0, "Vzz_axis": "along c"}, "Au2": {"isomer_shift_mm_per_s": null, "quadrupole_splitting_mm_per_s": -0.46, "Vzz_1e21_V_per_m2": -4.31, "asymmetry": 0.1, "Vzz_axis": "along c (towards a neighbouring Zn)"}}}, "ground_state": {"method": "r²SCAN", "program": "dft", "energy_above_hull_meV_per_atom": 44, "magnetic_order": "none"}, "notes_on_the_results": {"notes": ["The parameters are for atoms at rest. Velocities are for the γ ray of 77.3 keV. The splitting has the sign of eQVzz, for the ground level's tabulated quadrupole moment Q of +547 mb (Stone, IAEA, INDC(NDS)-0833, 2021). A site's number counts its element's sites in the structure's order.", "At Au1 the isomer shift comes out as +4.73 mm/s.", "At Au2 the isomer shift comes out as +5.17 mm/s.", "At Au2, a coarser mesh of k-points changes the quadrupole splitting by 0.04 mm/s.", "By Löwdin's projections in the DFT code, Au1's d orbitals hold 9.71 electrons, and dxy + dx²−y² − (dxz + dyz)/2 − dz² is +0.02, with z along the axis of Vzz; Au2's d orbitals hold 9.70 electrons, and dxy + dx²−y² − (dxz + dyz)/2 − dz² is −0.02, with z along the axis of Vzz. These counts move charge from anions to cations, so they compare only between sites with like neighbours, and to about 0.03 electron. A positive imbalance makes Vzz more positive, but uneven p orbitals, which aren't counted, often outweigh it.", "The isomer shift is against a source in Pt, from the density at the nucleus by a straight line that is fitted to the measured shifts of 12 sites. It misses those by nearly a fifth of their range, so the shift isn't given as a value."]}, "run_times": {"this_property": ["r²SCAN single point with electric field gradients (10 atoms, 1,960 k-points): 2.2 min on 4 vCPUs (Intel Xeon).", "r²SCAN single point with electric field gradients on a coarser k-mesh as a check (10 atoms, 968 k-points): 2.1 min on 4 vCPUs (Intel Xeon).", "r²SCAN single point (10 atoms, 432 k-points): 54 s on 4 vCPUs (AMD EPYC).", "Together these used 21 vCPU-minutes."]}}